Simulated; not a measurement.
{"material": "amorphous SiO₂/largely crystalline HfO₂ with an oxide layer of 75% Pr and 25% Gd", "family": "dipole layers between amorphous silica and largely crystalline hafnia", "design": {"dopant": "Pr", "codopant": "Gd", "share": 25}, "added_cations_1e14_per_cm2": {"Gd": 1.81, "Pr": 5.44}, "method": "Learned potentials made this structure. NEP89 quenched the two films, and PET-MAD relaxed them, and then, with every mass set to 25 u, melted the middle of the stack at 5000 K, held it at 3200 K for 4.5 ps, cooled it to 1400 K in 9 ps and then to 100 K, and relaxed it. r²SCAN in VASP at 420 eV (PAW, Γ point, dipole correction) then relaxed it for up to 12 steps, towards 0.12 eV/Å. Atoms tagged 0 stayed where the potentials put them, and those tagged 2 moved as one body. A threshold shift is the vacuum step of a blank, which is the same stack with a layer of HfO₂, less this stack's. The learned potential is poor for open 4f shells, so it melted Y in place of Gd, and only the DFT relaxation tells the two apart. There Gd is trivalent, with its 4f electrons held in the core, so their levels are left out of the gap. The learned potential is poor for open 4f shells, so it melted La in place of Pr, and only the DFT relaxation tells the two apart. There Pr is trivalent, with its 4f electrons held in the core, so their levels are left out of the gap. Our DFT code has no PAW file of Eu, Gd or Yb with 4f in the core, so VASP calculated these cells. The undoped ones are our DFT code's.", "check_against_measurements": "This method missed its check: for six elements, differences between mean shifts were 0.32 V off, where 0.25 was allowed and predicting no change gives 0.44. That supports a large change's direction, and not its size. The other quantities are unchecked. Measured with Gd alone, in other stacks: about −0.35 V from a cap of unknown dose, though +0.11 V without the gate's silicon overlayer (Caraveo-Frescas et al., Applied Physics Letters, 2012). No measured shift was compared for Pr.", "limits": "There is no silicon channel, gate metal or fixed charge, and the layer was put at the interface by hand. The potentials have no explicit long-range electrostatics. PET-MAD's energies favour large dipoles more than r²SCAN's do, so it probably exaggerates differences between layers. The slab's free faces can set its gap. The melt's height is fixed by an assumed volume for each oxide, which the added thickness mostly repeats.", "note": "This is one small glass. Its step scatters from glass to glass by 0.6 to 1.2 V, depending on the layer, so only the mean of many is a prediction. A state's shares are of its weight inside VASP's PAW spheres, and another division would give other shares.", "caution": "Some of these results are doubtful; see the notes after them.", "zero_of_the_shifts": "The blank only adds HfO₂ to HfO₂, which should shift nothing, yet its vacuum step lies 0.26 ± 0.05 V from that of the stack with no layer, for an unknown cause. So the zero of these shifts is unsure by about that much, and those from the blank were mostly more negative than the measured ones.", "threshold_shift_of_all_cells_V": {"mean": -0.551, "standard_error": 0.065, "cells": 128, "mean_from_the_stack_with_no_layer": -0.287}, "r2SCAN": {"vacuum_step_hafnia_less_silica_eV": -0.729, "slab_gap_eV": 4.527, "highest_filled_state_shares": {"O": 0.94, "Si": 0.0, "Hf": 0.06, "Pr": 0.0, "Gd": 0.0}, "lowest_empty_state_shares": {"O": 0.18, "Si": 0.0, "Hf": 0.67, "Pr": 0.13, "Gd": 0.02}, "threshold_shift_V": -0.771, "largest_force_left_eV_per_angstrom": 0.163, "dopants": {"Gd": {"effective_coordination_number": 5.62, "oxygen_bond_angstrom": 2.293, "share_of_its_oxygens_on_Si": 0.42, "share_of_its_oxygens_on_Hf": 0.5}, "Pr": {"effective_coordination_number": 5.42, "oxygen_bond_angstrom": 2.399, "share_of_its_oxygens_on_Si": 0.32, "share_of_its_oxygens_on_Hf": 0.55}}, "Si_O_Si_bridges": 44, "oxygens_on_one_Si": 8, "O_O_bonds": 0}, "structure_from_the_learned_potentials": {"cell_angstrom": [10.5, 10.5, 29.0], "elements": "O Si O O O O Si O O O Si O O O Si O O Si O Si O Si O O O Si O Si Si O Si Si O O O O Si O O O O O Si O O O O O Si Si Si Si O O O O O O O O Si O O Si Si Si O O Si O Si O O Hf O Hf Hf Hf Hf O Hf O Hf Hf O O Hf O Hf O Hf O Hf O O Hf O O O Hf O Hf O O O O O O O O O O Hf O O O O O O O O O O O Hf Hf Hf O Hf O O Hf O O O O Hf O Hf O Hf O O O O Pr Pr O O O Pr O O O Gd Pr O O O O Pr Pr O Gd", "tags": "01010000100110100100010101110100001000111101111011010101101111101001001111221122122112121211222211111221222112212122211112221221111212111222212111111111111111111111", "positions_angstrom": [[2.121, 7.28, 5.044], [6.446, 8.551, 9.761], [10.264, 1.556, 7.779], [6.541, 4.606, 13.59], [2.691, 8.242, 7.533], [8.355, 8.876, 6.598], [4.831, 10.38, 5.927], [0.05, 10.174, 5.818], [7.21, 0.901, 12.792], [6.27, 8.581, 8.166], [0.687, 0.964, 6.555], [2.163, 8.35, 12.08], [1.559, 2.538, 9.639], [10.127, 7.461, 5.415], [1.139, 7.487, 11.252], [0.096, 8.623, 7.831], [5.405, 4.219, 6.194], [5.12, 5.866, 9.992], [1.073, 3.748, 7.384], [0.381, 2.865, 8.538], [3.674, 9.359, 5.349], [9.065, 2.777, 10.833], [3.021, 3.514, 5.52], [10.419, 4.645, 15.09], [0.8, 4.905, 5.06], [7.081, 1.012, 14.409], [5.632, 1.569, 14.8], [7.594, 8.56, 14.163], [0.868, 6.426, 5.627], [6.198, 5.12, 10.929], [1.425, 3.586, 5.808], [3.498, 0.993, 8.15], [4.831, 1.484, 5.453], [4.603, 10.494, 7.52], [5.252, 1.67, 11.18], [6.742, 6.724, 6.436], [9.913, 8.779, 6.368], [4.023, 2.496, 7.752], [3.463, 0.518, 9.695], [2.253, 3.681, 11.982], [6.4, 9.995, 10.487], [8.326, 3.822, 11.773], [6.857, 8.356, 6.68], [3.618, 5.432, 10.421], [3.512, 5.796, 13.01], [9.648, 3.434, 9.443], [7.863, 7.879, 10.156], [1.055, 6.288, 7.246], [2.701, 5.211, 11.752], [7.233, 4.945, 12.204], [1.317, 7.613, 8.136], [8.561, 7.706, 11.608], [0.813, 2.128, 5.405], [10.118, 7.942, 11.435], [2.126, 0.716, 7.298], [8.732, 7.712, 14.957], [4.274, 10.132, 12.39], [6.137, 9.443, 5.684], [7.972, 1.618, 10.471], [1.499, 7.438, 9.682], [3.901, 0.704, 11.252], [2.472, 1.285, 11.886], [2.458, 4.544, 18.249], [5.452, 5.758, 6.807], [6.718, 0.919, 11.252], [3.242, 7.932, 6.016], [4.287, 6.706, 6.2], [5.27, 7.512, 10.35], [4.372, 2.923, 6.209], [5.309, 5.519, 8.414], [1.502, 2.444, 11.264], [8.058, 8.85, 12.642], [4.225, 1.977, 20.002], [7.681, 5.748, 18.587], [2.515, 3.388, 21.935], [4.265, 4.802, 22.421], [4.248, 5.754, 18.58], [9.534, 3.197, 19.768], [4.264, 10.049, 22.434], [6.019, 5.914, 22.141], [6.026, 8.375, 19.858], [9.514, 3.384, 21.939], [0.764, 4.799, 22.421], [2.565, 8.362, 19.878], [7.789, 2.063, 19.871], [2.514, 0.662, 22.138], [9.468, 8.403, 19.779], [4.264, 8.675, 23.906], [0.759, 0.579, 18.81], [7.761, 3.427, 23.894], [4.208, 0.507, 18.428], [4.302, 7.223, 20.109], [9.516, 2.133, 23.523], [2.514, 8.636, 21.951], [4.261, 3.43, 23.892], [0.766, 10.048, 22.434], [2.288, 9.695, 18.373], [3.228, 7.944, 14.931], [9.718, 4.482, 18.151], [0.824, 5.856, 18.542], [5.919, 9.586, 18.215], [7.767, 4.8, 22.424], [0.764, 6.234, 23.952], [7.78, 9.757, 20.224], [4.265, 0.991, 23.951], [6.012, 3.39, 21.937], [6.012, 8.637, 21.951], [4.212, 4.498, 20.25], [0.72, 9.784, 20.371], [0.765, 0.99, 23.953], [0.768, 3.428, 23.892], [2.668, 7.1, 18.231], [2.515, 7.381, 23.53], [2.426, 1.716, 18.258], [7.77, 6.234, 23.955], [9.514, 0.657, 22.143], [6.017, 0.662, 22.141], [8.126, 1.986, 15.17], [0.733, 7.293, 19.938], [9.719, 1.801, 18.086], [0.733, 2.045, 20.182], [9.516, 5.912, 22.137], [9.513, 8.633, 21.95], [4.265, 6.235, 23.95], [5.968, 3.018, 19.783], [7.763, 10.047, 22.436], [6.015, 2.138, 23.522], [7.764, 7.247, 20.043], [2.515, 3.15, 19.8], [9.737, 9.7, 18.227], [0.769, 4.577, 20.253], [2.516, 2.138, 23.52], [4.228, 9.784, 20.192], [2.514, 5.914, 22.136], [7.694, 5.355, 16.526], [6.007, 6.973, 18.269], [9.42, 6.131, 15.961], [7.765, 0.988, 23.956], [9.516, 7.38, 23.53], [0.765, 8.675, 23.906], [6.017, 7.383, 23.532], [5.846, 1.714, 18.075], [7.76, 8.674, 23.908], [5.958, 4.407, 18.328], [7.377, 9.978, 14.992], [3.344, 1.193, 14.617], [5.188, 8.183, 16.296], [3.486, 3.326, 15.206], [0.832, 6.637, 16.521], [1.147, 0.653, 15.582], [2.523, 5.388, 15.187], [1.243, 5.914, 11.669], [9.338, 6.953, 18.072], [6.101, 7.914, 14.151], [7.757, 0.503, 18.37], [10.218, 2.501, 15.851], [10.424, 2.253, 11.642], [4.438, 5.787, 16.467], [3.911, 10.265, 16.46], [7.845, 4.541, 20.225], [5.893, 3.886, 15.681], [1.62, 8.964, 16.229], [8.14, 6.304, 12.27], [4.106, 7.999, 12.876]]}, "structure_after_r2SCAN": {"cell_angstrom": [10.5, 10.5, 29.0], "elements": "O Si O O O O Si O O O Si O O O Si O O Si O Si O Si O O O Si O Si Si O Si Si O O O O Si O O O O O Si O O O O O Si Si Si Si O O O O O O O O Si O O Si Si Si O O Si O Si O O Hf O Hf Hf Hf Hf O Hf O Hf Hf O O Hf O Hf O Hf O Hf O O Hf O O O Hf O Hf O O O O O O O O O O Hf O O O O O O O O O O O Hf Hf Hf O Hf O O Hf O O O O Hf O Hf O Hf O O O O Pr Pr O O O Pr O O O Gd Pr O O O O Pr Pr O Gd", "tags": "01010000100110100100010101110100001000111101111011010101101111101001001111221122122112121211222211111221222112212122211112221221111212111222212111111111111111111111", "positions_angstrom": [[2.121, 7.28, 5.044], [6.403, 8.538, 9.758], [10.264, 1.556, 7.779], [6.526, 4.536, 13.569], [2.691, 8.242, 7.533], [8.355, 8.876, 6.598], [4.831, 10.38, 5.927], [0.05, 10.174, 5.818], [7.231, 0.95, 12.768], [6.27, 8.581, 8.166], [0.687, 0.964, 6.555], [2.052, 8.477, 11.999], [1.558, 2.528, 9.624], [10.127, 7.461, 5.415], [1.067, 7.525, 11.229], [0.096, 8.623, 7.831], [5.405, 4.219, 6.194], [5.072, 5.86, 9.984], [1.073, 3.748, 7.384], [0.381, 2.865, 8.538], [3.674, 9.359, 5.349], [9.037, 2.768, 10.788], [3.021, 3.514, 5.52], [10.373, 4.791, 14.831], [0.8, 4.905, 5.06], [6.919, 1.033, 14.373], [5.493, 1.711, 14.604], [7.445, 8.548, 14.073], [0.868, 6.426, 5.627], [6.137, 5.129, 10.937], [1.425, 3.586, 5.808], [3.498, 0.993, 8.15], [4.831, 1.484, 5.453], [4.603, 10.494, 7.52], [5.263, 1.699, 11.117], [6.742, 6.724, 6.436], [9.913, 8.779, 6.368], [4.023, 2.496, 7.752], [3.447, 0.517, 9.686], [2.166, 3.706, 11.96], [6.38, 9.985, 10.482], [8.275, 3.809, 11.707], [6.857, 8.356, 6.68], [3.555, 5.423, 10.378], [3.466, 5.817, 12.956], [9.644, 3.45, 9.423], [7.79, 7.806, 10.129], [1.055, 6.288, 7.246], [2.64, 5.226, 11.719], [7.188, 4.919, 12.192], [1.317, 7.613, 8.136], [8.488, 7.676, 11.584], [0.813, 2.128, 5.405], [10.036, 7.937, 11.392], [2.126, 0.716, 7.298], [8.622, 7.785, 14.87], [4.278, 10.2, 12.371], [6.137, 9.443, 5.684], [7.964, 1.596, 10.412], [1.469, 7.41, 9.674], [3.909, 0.747, 11.224], [2.475, 1.327, 11.859], [2.361, 4.845, 17.98], [5.452, 5.758, 6.807], [6.716, 0.921, 11.227], [3.242, 7.932, 6.016], [4.287, 6.706, 6.2], [5.197, 7.517, 10.326], [4.372, 2.923, 6.209], [5.309, 5.519, 8.414], [1.463, 2.449, 11.242], [7.943, 8.851, 12.564], [4.082, 2.247, 19.702], [7.465, 6.078, 18.343], [2.38, 3.688, 21.61], [4.13, 5.102, 22.096], [4.11, 6.046, 18.338], [9.433, 3.492, 19.423], [4.13, 10.35, 22.109], [5.885, 6.214, 21.815], [5.893, 8.723, 19.558], [9.379, 3.685, 21.614], [0.63, 5.1, 22.096], [2.44, 8.65, 19.592], [7.64, 2.394, 19.46], [2.38, 0.962, 21.813], [9.33, 8.678, 19.48], [4.129, 8.976, 23.581], [0.632, 0.849, 18.535], [7.626, 3.727, 23.568], [4.052, 0.791, 18.124], [4.175, 7.531, 19.828], [9.381, 2.434, 23.198], [2.379, 8.936, 21.626], [4.127, 3.73, 23.566], [0.631, 10.348, 22.109], [2.156, 9.987, 18.106], [3.076, 8.081, 14.762], [9.841, 4.647, 17.7], [0.726, 6.14, 18.288], [5.733, 9.916, 17.909], [7.632, 5.1, 22.099], [0.63, 6.534, 23.626], [7.65, 10.076, 19.875], [4.131, 1.291, 23.626], [5.877, 3.69, 21.612], [5.878, 8.938, 21.626], [4.055, 4.774, 19.976], [0.573, 10.08, 20.075], [0.631, 1.29, 23.628], [0.633, 3.729, 23.566], [2.553, 7.405, 17.933], [2.381, 7.681, 23.205], [2.281, 2.001, 17.975], [7.636, 6.534, 23.629], [9.38, 0.957, 21.818], [5.882, 0.963, 21.815], [7.959, 1.825, 15.354], [0.622, 7.607, 19.652], [9.604, 2.042, 17.834], [0.603, 2.34, 19.883], [9.382, 6.212, 21.811], [9.378, 8.934, 21.624], [4.13, 6.536, 23.625], [5.809, 3.276, 19.499], [7.629, 10.348, 22.111], [5.881, 2.438, 23.196], [7.596, 7.579, 19.774], [2.378, 3.425, 19.502], [9.664, 9.917, 17.898], [0.622, 4.871, 19.955], [2.381, 2.439, 23.195], [4.088, 10.091, 19.897], [2.379, 6.215, 21.81], [7.591, 5.456, 16.376], [5.858, 7.302, 17.996], [9.341, 6.167, 15.8], [7.631, 1.289, 23.631], [9.382, 7.681, 23.205], [0.631, 8.976, 23.581], [5.882, 7.683, 23.207], [5.634, 2.07, 17.704], [7.626, 8.974, 23.582], [5.8, 4.724, 18.139], [7.044, 9.944, 14.901], [3.192, 1.429, 14.411], [5.01, 8.436, 16.07], [3.36, 3.513, 15.14], [0.69, 6.877, 16.278], [1.008, 0.889, 15.324], [2.4, 5.591, 15.097], [1.2, 5.965, 11.686], [9.225, 7.101, 17.911], [5.992, 7.826, 14.03], [7.617, 0.817, 17.915], [10.082, 2.67, 15.646], [10.389, 2.238, 11.608], [4.353, 6.006, 16.272], [3.713, 10.477, 16.179], [7.809, 4.86, 19.903], [5.687, 3.988, 15.648], [1.477, 9.181, 16.018], [8.099, 6.278, 12.267], [4.034, 8.038, 12.747]]}, "notes_on_the_results": {"known_limit": "Where our DFT code holds a lanthanide's 4f shell in the core, it uses pslibrary's PAW files with an added f projector. That projector was set by agreement with VASP, so a repeat in VASP isn't wholly independent. "}, "run_times": ["melt and quench of 2 cells with the learned potential PET-MAD, 64 runs (164 atoms): 1,934 to 5,823 s each on 4 vCPUs (AMD EPYC, Intel Xeon).", "r²SCAN relaxation in VASP, 128 runs (164 atoms): 898 to 4,539 s each on 16 vCPUs (AMD EPYC, Intel Xeon).", "HSE06 single point in VASP, 4 runs (164 atoms): 1,324 to 2,390 s each on 16 vCPUs (AMD EPYC, Intel Xeon)."]}